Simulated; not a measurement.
{"formula": "Na2SnGeO5", "space_group": "P4/nmm", "property": "Mössbauer parameters", "of": {"nucleus": "119Sn"}, "method": {"name": "r²SCAN", "program": "dft", "known_error": "In our tests its isomer shifts missed 27 measured ones by 0.12 mm/s on average, and its splittings were typically a quarter off, and too large for tin(II)."}, "notes": ["The parameters are for atoms at rest. Velocities are for the γ ray of 23.87 keV. The splitting has the sign of eQVzz, for the excited level's tabulated quadrupole moment Q of −132 mb (Stone, IAEA, INDC(NDS)-0833, 2021).", "The isomer shift is against CaSnO₃ or SnO₂, from the density at the nucleus by a straight line that is fitted to the measured shifts of 27 sites. How well it ranks similar crystals hasn't been tested.", "Spin–orbit coupling is left out, which can move the gradients at and beside Sn. In our tests it moved some heavy elements' by next to nothing, and Bi's in Bi₂Se₃ by over half.", "The remaining notes are on the crystal's structure and ground state.", "The gap in r²SCAN is typically 20 to 30% too narrow, by our tests."], "values": {"sites": {"Sn": {"isomer_shift_mm_per_s": 0.38, "quadrupole_splitting_mm_per_s": 0.61, "Vzz_1e21_V_per_m2": -7.37, "asymmetry": 0, "Vzz_axis": "along c (towards a neighbouring O)"}}}, "structure": {"origin_choice": 2, "cell": {"a": 6.686, "c": 5.274}, "sites": [["Na", "4d", 0, 0, 0], ["Sn", "2c", 0.25, 0.25, 0.4446], ["Ge", "2b", 0.75, 0.25, 0.5], ["O", "2c", 0.25, 0.25, 0.8099], ["O", "8i", 0.25, 0.5391, 0.3034]], "relaxed_in": "r²SCAN", "starting_structure": "a calculated one from the Open Quantum Materials Database"}, "ground_state": {"method": "r²SCAN", "program": "dft", "energy_above_hull_meV_per_atom": 45, "magnetic_order": "none"}, "notes_on_the_results": {"notes": ["By Löwdin's projections, Sn's valence shell holds 0.86 s and 1.47 p electrons, of which the p orbital along the axis of Vzz holds 0.47 electrons, and the two across it 0.50 each on average. These counts move charge from anions to cations, so they compare only between sites with like neighbours, and to about 0.03 electron. In our tests an imbalance of under 0.2 electron followed the gradient poorly. In a few test crystals an s electron was worth about +3.6 mm/s of shift, and a p electron −0.4."]}, "run_times": {"this_property": ["r²SCAN single point with electric field gradients (18 atoms, 160 k-points): 29 s on 4 vCPUs (Intel Xeon).", "r²SCAN single point (18 atoms, 160 k-points): 38 s on 4 vCPUs (Intel Xeon).", "Together these used 4.5 vCPU-minutes."]}}